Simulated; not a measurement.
{"formula": "ScAu3Al7", "space_group": "R-3c", "property": "optical response and colour of a metal", "method": {"name": "r²SCAN", "program": "dft", "known_error": "In our tests on 21 metals, its reflectance near 633 nm missed the measured one by 4 percentage points in the median, but by 19 to 28 in copper, TiN and AuAl₂, and in an earlier test by 38 in VN."}, "notes": ["The spectrum is that of independent particles, without local fields or spin–orbit coupling. The free electrons' damping isn't calculated, but taken as 0.1 eV. The transitions between bands are smeared by 0.1 eV, and their lifetimes, which would smooth peaks and dips, are left out.", "A reflectance is a flat surface's at normal incidence, and the colour is that of its mirror reflection in daylight. They and ε are means over polarisations. The film is free-standing and has that mean ε, and the sunlight is AM1.5G. The sphere is far smaller than the wavelength, and a value for a range is a mean over photon energy.", "r²SCAN puts the filled d bands of Au too high, so any transitions from them begin too low, in a true metal by some tenths of an eV.", "The lowest plasmon is taken as the first energy at which ε₁ rises through zero with an ε₂ under 2, or under 5 if that zero is sharp. The strongest peak of energy loss can lie far higher. Over 8 eV ε₁ often grazes zero, so the plasmon can be many eV wide, and another zero could have counted. Its energy hasn't been tested against measurement."], "structure": {"cell": {"a": 7.98, "c": 20.824}, "sites": [["Sc", "6b", 0, 0, 0], ["Au", "18e", 0.3273, 0, 0.25], ["Al", "6a", 0, 0, 0.25], ["Al", "36f", 0.0101, 0.2062, 0.1371]], "relaxed_in": "r²SCAN", "starting_structure": "a calculated one from the Alexandria database"}, "values": {"unscreened_plasma_energy_of_free_electrons_eV": 3.56, "least_unscreened_plasma_energy_over_polarisations_eV": 2.38, "polarisation_of_plasmon_and_onset": "across c", "lowest_plasmon_eV": 15.57, "interband_onset_eV": null, "reflectance_percent": {"450 nm": 58, "550 nm": 56, "633 nm": 56, "650 nm": 57}, "permittivity_at_633_nm": {"ε1": 5.2, "ε2": 28}, "interband_ε2": {"0.5 eV": 19, "0.75 eV": 23, "1 eV": 31, "1.25 eV": 29, "1.5 eV": 29, "2 eV": 27, "3 eV": 21, "5 eV": 6.8}, "colour_CIELAB": {"L*": 80, "a*": 0, "b*": -2, "C*": 2}, "sunlight_absorbed_by_an_opaque_piece_percent": 43, "daylight_through_a_10_nm_film_percent": 15, "width_of_hyperbolic_range_eV": 0.0, "absorption_of_a_small_sphere_in_water_um2_per_um3": {"400 to 700 nm": 9.8, "700 to 1350 nm": 3.6}, "mean_interband_ε2_from_800_to_2500_nm": 27}, "ground_state": {"method": "r²SCAN", "program": "dft", "energy_above_hull_meV_per_atom": 31, "magnetic_order": "none"}, "notes_on_the_results": {"notes": ["The free electrons' plasma energy is 3.56 eV (4.0 across c and 2.4 along c). The plasmon is given for light polarised across c, where the crystal conducts best. That polarisation's ε₁ first rises through zero at 0.67 eV, but with an ε₂ of 30 that is too damped to count as a plasmon. The lowest zero that is sharp, or has little loss, is the plasmon at 15.57 eV.", "Up to 8 eV, the mean ε₂ of the transitions between bands has a local peak of 32 at 1.1 eV. For light polarised across c, the ε₂ of the transitions between bands is already over 1 at 0.3 eV, the lowest energy that is looked at, so no onset is given. A clear window, in which it stays under 1 just above the plasmon, is looked for only where the plasmon lies under 5 eV.", "The absorption of a small sphere of it in water has no strong, clear peak between 0.5 and 5 eV, but rises to 61 μm² per μm³ by 5 eV. The sphere's plasmon needs ε₁ near −3.5 and a small ε₂.", "From 0.40 eV to 0.66 eV, ε₁ is negative for one polarisation and positive for another, and that is the widest of several such stretches. But to count as hyperbolic it has to be larger in size than ε₂ in both, and no such range is 0.05 eV wide. Within that stretch it comes nearest at 0.50 eV, where ε is −31 + 36i across c and 14 + 16i along c."]}, "run_times": {"this_property": ["r²SCAN single point with independent-particle optics (22 atoms, 196 k-points, 213 bands, k·p interpolation between the k-points): 62 s on 16 vCPUs (AMD EPYC)."]}}